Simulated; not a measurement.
{"formula": "Ba3Rh2O7", "space_group": "I4/mmm", "property": "band gap", "method": {"name": "HSE06, without phonons or spin–orbit coupling", "program": "dft", "known_error": "In our tests HSE06 left no gap in two magnets that are measured to have one of about 1 eV or more."}, "notes": ["The calculation keeps the crystal's symmetry, so it could miss a gap that needs orbitals or charges to order, or atoms to pair.", "Spin–orbit coupling, which is left out, can open a gap in a partly filled 4d or 5d shell.", "An atomic sphere holds only a third to three quarters of a 4d or 5d ion's spin.", "The remaining notes are on the crystal's structure and ground state.", "Without a U, r²SCAN can turn an insulating oxide or halide with moments into a metal.", "r²SCAN can give a metal moments that are too large, or that the real one lacks, and can choose the wrong order."], "caution": "The crystal's structure or ground state is in some doubt; see the notes after the results.", "values": {"band_gap_eV": 0.0, "sizes_of_the_largest_moments_within_atomic_spheres_μB": {"Rh": 0.48, "O": 0.16}}, "structure": {"cell": {"a": 4.005, "c": 21.423}, "sites": [["Ba", "2a", 0, 0, 0], ["Ba", "4e", 0, 0, 0.1836], ["Rh", "4e", 0, 0, 0.4036], ["O", "2b", 0, 0, 0.5], ["O", "4e", 0, 0, 0.3098], ["O", "8g", 0, 0.5, 0.0959]], "relaxed_in": "r²SCAN", "starting_structure": "a calculated one from the Alexandria database"}, "ground_state": {"method": "r²SCAN", "program": "dft", "energy_above_hull_meV_per_atom": 50, "band_gap_eV": 0.0, "magnetic_order": "antiferromagnetic", "kind_of_order_is_decided_in_this_method": false}, "notes_on_the_results": {"notes": ["The remaining notes are on the crystal's structure and ground state.", "The magnetic order is undecided, since the lowest states are too close to rank with confidence.", "The ground state leaves out spin–orbit coupling, which is strong on Rh, and can change or remove the moments, and with them the order and any gap."]}, "run_times": {"this_property": ["HSE06 single point with band energies, 2 runs (12 atoms, 147 k-points, bands at 7 k-points, spin-polarised): 1.8 to 1.9 min each on 16 vCPUs (AMD EPYC).", "PBEsol+U single point, 6 runs (12 atoms, 25 k-points, spin-polarised): 8 to 15 s each on 4 vCPUs (AMD EPYC), summing to 66 s.", "PBEsol+U search for the lowest filling of the orbitals (12 atoms, 25 k-points, spin-polarised, light settings): 45 s on 4 vCPUs (AMD EPYC).", "Together these used 67 vCPU-minutes."]}}